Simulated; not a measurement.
{"formula": "Th2Fe17", "space_group": "R-3m", "property": "Bader charges", "method": {"name": "r²SCAN, with Bader's analysis of the density", "program": "our DFT code", "known_error": "In our tests on over 100 crystals, our DFT code's and VASP's mean charges of an element differed by 0.01 e in the median, and by about 0.3 e at most, in perchlorates, where our DFT code's match a calculation with all the electrons."}, "notes": ["Sites are numbered by element in the order of the structure's list, and are given only where an element's atoms differ by 0.05 e or more.", "A Bader charge is not an oxidation state: in a salt it's usually smaller, and in an alloy it also counts how the atoms share the space.", "Our own script averages the atoms' charges, and gives any maximum of the density on a bond between two like atoms of a non-metal or metalloid to those atoms.", "Electrons between the atoms, as in an electride, count as an atom's unless the density has a maximum there.", "The values leave out spin–orbit coupling.", "The remaining notes are on the crystal's structure and ground state.", "r²SCAN puts the magnetic metals Cr, Fe and Co too low in energy beside many of their compounds, so one that has been made can seem unstable, most of all where that element is among its competing phases.", "r²SCAN can give a metal moments that are too large, or that the real one lacks, and can choose the wrong order."], "values": {"mean_charges_e": {"Th": 1.58, "Fe": -0.19}, "charges_of_unlike_sites_e": {"Fe1": 0.07, "Fe2": -0.24, "Fe3": -0.17, "Fe4": -0.26}, "mean_basin_volumes_Å3": {"Th": 21.3, "Fe": 13.3}}, "structure": {"cell": {"a": 8.563, "c": 12.672}, "sites": [["Th", "6c", 0, 0, 0.3381], ["Fe", "6c", 0, 0, 0.0942], ["Fe", "9d", 0.5, 0, 0.5], ["Fe", "18f", 0.2914, 0, 0], ["Fe", "18h", 0.1652, 0.8348, 0.1736]], "relaxed_in": "r²SCAN", "starting_structure": "a measured one from the Crystallography Open Database"}, "ground_state": {"method": "r²SCAN", "program": "our DFT code", "energy_above_hull_meV_per_atom": 13, "magnetic_order": "ferromagnetic"}, "run_times": {"this_property": ["Our DFT code, r²SCAN single point with Bader charges (19 atoms, 400 k-points, spin-polarised): 82 s on 16 vCPUs (AMD EPYC)."]}}